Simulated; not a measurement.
{"formula": "TiNb3V", "space_group": "P2_1/m", "property": "orbital make-up of the electronic states", "method": {"name": "r²SCAN, with Löwdin's projections of the states", "program": "our DFT code", "known_error": "In our tests on 61 crystals, our DFT code and VASP agreed within 0.05 eV on a centre and 1 point on a share nine times in ten, but another choice of orbitals often changes a share by 10 to 60% of itself, and typically moves a centre by 0.1 eV, or by 0.3 for an early metal's d and 0.7 for a metal's p."}, "notes": ["Our DFT code projects the states on free atoms' orbitals, made orthogonal by Löwdin's method, and our own script averages over energy, so counts and shares are approximate.", "A shell's centre is the mean energy of the middle 80% of its filled states, over all its element's atoms, and its marks are the means around their 10% and 90% points. Its count includes its share of the bonds, so a formally empty shell has one too.", "Energies are from the Fermi level, and states are counted down to −17 eV. A shell may have gaps between its marks, so its centre is a mean and needn't be a level. Weight in a distant band can pull a mark far out, and the centre too.", "Densities of states are of both spins, and are converged to about 5%, except beside narrow peaks and in dips. Those at the Fermi level are averaged over about 0.1 eV, so beside a steep edge they take in its tail.", "The rest of the states lies in shells that aren't named, such as most elements' outer s, or in no orbital, as between the atoms. Most metals' empty p shells aren't projected on, so their neighbours' counts and shares take in part of that weight.", "The remaining notes are on the crystal's structure and ground state.", "r²SCAN can give a metal moments that are too large, or that the real one lacks, and can choose the wrong order."], "caution": "The crystal's structure or ground state is in some doubt; see the notes after the results.", "structure": {"cell": {"a": 2.822, "b": 4.501, "c": 13.476, "beta": 92.39}, "sites": [["Ti", "2e", 0.2446, 0.25, 0.2561], ["Nb", "2e", 0.4183, 0.25, 0.8425], ["Nb", "2e", 0.6533, 0.25, 0.4497], ["Nb", "2e", 0.8455, 0.25, 0.0524], ["V", "2e", 0.0697, 0.25, 0.6479]], "relaxed_in": "r²SCAN", "starting_structure": "a calculated one from the Alexandria database"}, "values": {"filled_shells": {"Ti 3d": {"electrons_per_atom": 2.8, "centre_eV": -1.34, "lower_mark_eV": -2.9, "upper_mark_eV": -0.3}, "Nb 4d": {"electrons_per_atom": 4.4, "centre_eV": -1.69, "lower_mark_eV": -3.2, "upper_mark_eV": -0.4}, "V 3d": {"electrons_per_atom": 3.8, "centre_eV": -1.33, "lower_mark_eV": -2.7, "upper_mark_eV": -0.3}}, "states_at_the_fermi_level_per_eV_per_atom": 1.1, "mean_states_per_eV_per_atom_in_ranges_from_the_fermi_level": {"−1.5 to 0 eV": 1.53, "−0.3 to 0 eV": 1.29, "0 to 0.3 eV": 1.05, "0 to 1.5 eV": 0.81}, "shares_at_the_fermi_level_percent": {"Nb 4d": 48, "Ti 3d": 20, "V 3d": 16, "the rest": 16}, "states_at_the_fermi_level_per_eV_per_atom_of_its_element": {"Ti 3d": 1.12, "Nb 4d": 0.88, "V 3d": 0.87}}, "ground_state": {"method": "r²SCAN", "program": "our DFT code", "energy_above_hull_meV_per_atom": 48, "magnetic_order": "antiferromagnetic"}, "notes_on_the_results": {"notes": ["Within 1.5 eV of the Fermi level the density of states, per eV and atom and averaged over about 0.1 eV, is highest (1.69) at −1.40 eV. It stays above half of that from −1.73 to +0.78 eV, which reaches beyond those 1.5 eV. Within 1.5 eV of the Fermi level it is lowest (0.47) at +1.10 eV.", "The remaining notes are on the crystal's structure and ground state.", "Against the structure on which the magnetic orders were first compared, the lowest one's relaxation strains the crystal by up to 1.2% and shifts atoms by up to 0.04 Å."]}, "run_times": {"this_property": ["Our DFT code, r²SCAN single point with density of states (20 atoms, 168 k-points, 900-point k-mesh for the density of states, spin-polarised): 6.7 min on 16 vCPUs (Intel Xeon)."]}}